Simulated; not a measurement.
{"formula": "NaTl2CuTe2", "space_group": "Ibam", "property": "relaxed structure and formation energy", "method": {"name": "r²SCAN+rVV10", "program": "our DFT code"}, "notes": ["A learned potential took the relaxation's first steps, and DFT finished it. No distortion of lower symmetry was looked for, except any that an order of spins or orbitals brings, so the crystal may be unstable against one.", "The values with spin–orbit coupling rest on a further run, with no atom moved. All the others leave it out. In our tests on six compounds, our DFT code and VASP differed by 0.01 eV per atom on average in the coupling's effect on the formation energy.", "The hull is built from a list of measured and predicted phases of these elements, in the same method. Most of those were relaxed by a learned potential and then loosely by DFT, which in a few left the potential's cell as it was.", "In our tests the cohesive energies of 22 transition metals missed by 0.4 eV per atom on average, and a compound carries its elements' errors in proportion.", "Without spin–orbit coupling, which lowers free atoms of Tl, Pb, Bi and Po, the cohesive energy is too high.", "The formation energy is relative to bcc Na, hcp Tl, fcc Cu and trigonal Te.", "Our list of phases has no other structure of this formula, so none was compared.", "r²SCAN+rVV10 puts Cu's and Ag's filled d levels too high, so such a compound's gap is typically 0.6 to 1.1 eV too narrow, and can close.", "With spin–orbit coupling a gap in r²SCAN+rVV10 is usually too narrow, so it needn't be nearer the real one than the gap without."], "values": {"formation_energy_eV_per_atom": -0.398, "energy_above_hull_meV_per_atom": 72, "cohesive_energy_eV_per_atom": 2.89, "band_gap_eV": 1.02, "gap_is_direct": false, "least_direct_gap_eV": 1.19, "density_g_per_cm3": 7.23, "volume_Å3_per_atom": 28.72, "magnetic_order": "none", "formation_energy_with_spin_orbit_eV_per_atom": -0.358, "band_gap_with_spin_orbit_eV": 0.81, "least_direct_gap_with_spin_orbit_eV": 0.96, "dimensions_of_bonding": 3, "is_polar": false, "nearest_neighbours_Å": {"Cu–Te": 2.7, "Na–Te": 3.06, "Tl–Te": 3.29}, "neighbours": {"Na": "4 Te at 3.06 Å, 2 Na at 3.40 Å and 4 Tl at 3.43 Å [NaTe₄ tetrahedron, angles 96 to 120°]", "Tl": "6 Te at 3.29 to 3.93 Å, 2 Cu at 3.41 Å and 2 Na at 3.43 Å", "Cu": "4 Te at 2.70 Å, 2 Cu at 3.40 Å and 4 Tl at 3.41 Å [CuTe₄ tetrahedron, angles 102 to 115°]", "Te": "2 Cu at 2.70 Å (78° apart), 2 Na at 3.06 Å and 6 Tl at 3.29 to 3.93 Å"}, "shortest_distances_of_other_pairs_Å": {"Na–Cu": 3.48}, "lowest_mixture_of_other_formulas": [{"formula": "Tl2Te", "space_group": "C2/c", "share_of_atoms": 0.5, "formation_energy_eV_per_atom": -0.342, "structure_is_from": "the Materials Project"}, {"formula": "Na3Cu4Te4", "space_group": "Pbam", "share_of_atoms": 0.367, "formation_energy_eV_per_atom": -0.514, "structure_is_by_analogy": true}, {"formula": "Na2Te", "space_group": "Fm-3m", "share_of_atoms": 0.1, "formation_energy_eV_per_atom": -1.104, "structure_is_from": "the Materials Project"}, {"formula": "Cu", "share_of_atoms": 0.033}], "energy_above_that_mixture_meV_per_atom": 72}, "structure": {"cell": {"a": 6.968, "b": 14.555, "c": 6.796}, "sites": [["Na", "4a", 0, 0, 0.25], ["Tl", "8j", 0.2466, 0.3348, 0], ["Cu", "4b", 0.5, 0, 0.25], ["Te", "8j", 0.2077, 0.6043, 0]], "relaxed_in": "r²SCAN+rVV10", "before_relaxation": {"source": "a calculated one from the Alexandria database", "space_group": "Ibam", "cell": {"a": 7.146, "b": 14.754, "c": 6.925}, "sites": [["Na", "4a", 0, 0, 0.25], ["Tl", "8j", 0.2362, 0.3368, 0], ["Cu", "4b", 0.5, 0, 0.25], ["Te", "8j", 0.2075, 0.6026, 0]]}}, "notes_on_the_results": {"notes": ["Through its 4 Te, Na shares faces with 4 Tl, edges with 2 Na and 2 Cu, and corners with 12 Tl and 4 Cu. Through its 6 Te, Tl shares faces with 2 Na and 2 Cu, edges with 12 Tl, and corners with 6 Na, 6 Tl (Tl–Te–Tl 150 to 171°) and 6 Cu. Through its 4 Te, Cu shares faces with 4 Tl, edges with 2 Na and 2 Cu, and corners with 4 Na and 12 Tl.", "No moments survive from a start with parallel spins.", "The band gap is indirect, from a point near k = (0.29, 0, 0) to a point near k = (0.38, 1, 0.36). The least direct gap lies at a point near k = (0.33, 0, 0). Here k is in the reciprocal axes of the conventional cell."], "on_the_method": {"known_error": "On compounds with a large volume per atom in our tests, it missed measured formation enthalpies by 0.06 eV per atom and volumes by 1.7% on average. Its competing phases and elements may have used any of our builds. Put on one zero, their energies agreed within 0.13 meV per atom in nine of ten, but about one magnetic run in fifty ended in another state."}}, "run_times": {"relaxation_and_ground_state": ["The learned potential PET-MAD, first guess at the structure, which DFT may not use (12 atoms): 16 s on 4 vCPUs (AMD EPYC).", "Our DFT code, r²SCAN+rVV10 single point, 2 runs (12 atoms): 12 s (16 k-points) and 24 s (32 k-points, spin-polarised) on 4 vCPUs (Intel Xeon).", "Our DFT code, r²SCAN+rVV10 relaxation, 2 runs (12 atoms): 14 s (32 k-points, 8 steps) and 18 s (128 k-points, 4 steps) on 16 vCPUs (Intel Xeon).", "Our DFT code, r²SCAN+rVV10 single point with band energies, 3 runs (12 atoms, 32 k-points): from 17 s (bands at 94 k-points) to 19 s (bands at 105 k-points) on 16 vCPUs (Intel Xeon), summing to 54 s.", "Our DFT code, r²SCAN+rVV10+SOC single point with band energies, 2 runs (12 atoms, 16 k-points): 12 s (bands at 13 k-points) and 21 s (with a search for the band edges over many further k-points) on 16 vCPUs (Intel Xeon).", "Together these used 35 vCPU-minutes."]}}